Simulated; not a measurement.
{"formula": "La4RhGa3", "space_group": "Pmm2", "property": "magnetic moments under pressure", "method": {"name": "r²SCAN, from cells of slightly less and more volume with the shape and atoms relaxed, at 0 K", "program": "dft", "known_error": "In our tests of r²SCAN on three strongly magnetic metals, the net moment's fall with pressure was within 12% of the measured one in two of them, but three times too small in YFe₂, and in 29 crystals whose d ln m/d ln V was 1 or more, another meta-GGA found no magnetic order in half, and typically differed by a factor of two in the rest."}, "caution": "The crystal's structure or ground state is in some doubt; see the notes after the results.", "structure": {"cell": {"a": 4.281, "b": 4.544, "c": 10.98}, "sites": [["La", "1a", 0, 0, 0], ["La", "1b", 0, 0.5, 0.475], ["La", "1c", 0.5, 0, 0.7003], ["La", "1d", 0.5, 0.5, 0.2038], ["Rh", "1a", 0, 0, 0.2531], ["Ga", "1b", 0, 0.5, 0.7742], ["Ga", "1c", 0.5, 0, 0.4006], ["Ga", "1d", 0.5, 0.5, 0.9136]], "relaxed_in": "r²SCAN", "starting_structure": "a calculated one from the Alexandria database"}, "values": {"log_moment_slope_with_log_volume": 1.34, "hydrostatic_bulk_modulus_GPa": 56.3}, "ground_state": {"method": "r²SCAN", "program": "dft", "energy_above_hull_meV_per_atom": 30, "magnetic_order": "ferromagnetic", "kind_of_order_is_decided_in_this_method": false}, "notes_on_the_results": {"notes": ["With 2% less and more volume (steps of 0.02 in ln V), and the shape and atoms relaxed, in the same magnetic order, the pressure changes by +1.17 and −1.08 GPa, which is a bulk modulus of 56.3 GPa. Each 1% of volume changes a by 0.41%, b by 0.35% and c by 0.24%.", "The integral of the spin density's size, which is 0.07 μB per atom, changes by −2.90% when squeezed and by +2.45% when stretched, so d ln m/d ln V is 1.34. The net moment changes by −0.007 and +0.005 μB per formula unit.", "The remaining notes are on the crystal's structure and ground state.", "The magnetic order is undecided, since the lowest states are too close to rank with confidence. DFT often gives a metal weak moments that the real one lacks, so this one's may not be real."]}, "run_times": {"this_property": ["r²SCAN relaxation in a fixed cell, 6 runs (8 atoms, 432 k-points, spin-polarised): from 1.7 min (3 steps) to 2.5 min (4 steps) on 16 vCPUs (AMD EPYC), summing to 13 min."]}}